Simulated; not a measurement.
{"formula": "MgIn3", "space_group": "Pm-3m", "property": "relaxed structure and formation energy", "method": {"name": "r²SCAN", "program": "our DFT code", "known_error": "On alloys and other crystals with few anions or none in our tests, it missed measured formation enthalpies by 0.05 eV per atom and volumes by 1.5% on average. Its competing phases and elements may have used any of our builds. Put on one zero, their energies agreed within 0.13 meV per atom in nine of ten, but about one magnetic run in fifty ended in another state."}, "notes": ["A learned potential took the relaxation's first steps, and DFT finished it. No distortion of lower symmetry was looked for, except any that an order of spins or orbitals brings, so the crystal may be unstable against one.", "The hull is built from a list of measured and predicted phases of these elements, in the same method. Most of those were relaxed by a learned potential and then loosely by DFT, which in a few left the potential's cell as it was.", "The states at the Fermi level are averaged over about 0.1 eV.", "The formation energy is relative to hcp Mg and tetragonal In."], "caution": "Some of these results are doubtful; see the notes after them.", "structure": {"cell": {"a": 4.598}, "sites": [["Mg", "1a", 0, 0, 0], ["In", "3c", 0, 0.5, 0.5]], "relaxed_in": "r²SCAN", "before_relaxation": {"source": "a calculated one from the Materials Project", "space_group": "Pm-3m", "cell": {"a": 4.588}, "sites": [["Mg", "1a", 0, 0, 0], ["In", "3c", 0, 0.5, 0.5]]}}, "values": {"formation_energy_eV_per_atom": -0.069, "energy_above_hull_meV_per_atom": 15, "cohesive_energy_eV_per_atom": 2.3, "band_gap_eV": 0.0, "states_at_fermi_level_per_eV_per_atom": 0.32, "unenhanced_sommerfeld_coefficient_mJ_per_K2_per_mol_of_atoms": 0.75, "density_g_per_cm3": 6.3, "volume_Å3_per_atom": 24.29, "magnetic_order": "none", "dimensions_of_bonding": 3, "is_polar": false, "nearest_neighbours_Å": {"Mg–In": 3.25}, "neighbours": {"Mg": "12 In at 3.25 Å [cuboctahedron]", "In": "4 Mg at 3.25 Å and 8 In at 3.25 Å [cuboctahedron]"}, "lowest_mixture_of_other_formulas": [{"formula": "Mg2In5", "space_group": "P4/mbm", "share_of_atoms": 0.875, "formation_energy_eV_per_atom": -0.096, "structure_is_by_analogy": true}, {"formula": "In", "share_of_atoms": 0.125}], "energy_above_that_mixture_meV_per_atom": 15}, "repeats": [{"of": "relaxation and ground state", "report": ["VASP relaxed MgIn₃ again in r²SCAN, from our DFT code's structure but with its own starting spins, with VASP's own PAW files and energies of the elements. Our DFT code's values are in brackets.", "It has space group Pm-3m, with a = 4.593 Å (4.598 Å).", "Formation energy: −0.070 eV per atom (−0.069).", "Volume: 24.23 Å³ per atom (24.29).", "Gap: 0.00 eV (0.00)."], "run_times": {"this_calculation": ["The learned potential PET-OMat, finite-difference Hessian to precondition DFT's relaxation, 2 runs (4 atoms): 7 to 8 s each on 4 vCPUs (AMD EPYC)."]}}], "notes_on_the_results": {"notes": ["Another structure of this formula, one from the Materials Project in space group I4/mmm, lies 5 meV per atom above the crystal, which counts as a tie, and has nearly the same volume.", "The relaxed crystal is itself among the listed phases, one from the Materials Project, and the Materials Project or the COD lists a sample in its space group.", "No lower state came from starting with parallel or opposed spins."]}, "run_times": {"relaxation_and_ground_state": ["Our DFT code, r²SCAN single point, 8 runs: from 4 s (4 atoms, 500 k-points, light settings) to 12 s (8 atoms, 250 k-points, spin-polarised, light settings) on 4 vCPUs, summing to 60 s.", "Our DFT code, r²SCAN relaxation, 2 runs (4 atoms): 7 s (500 k-points, 4 steps) and 15 s (2,000 k-points, 5 steps) on 4 vCPUs.", "Our DFT code, r²SCAN single point with band energies (4 atoms, 500 k-points, bands at 91 k-points): 7 s on 4 vCPUs (AMD EPYC).", "Together these used 5.9 vCPU-minutes."]}}